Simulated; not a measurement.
{"formula": "HfTi5Al3", "space_group": "P6_3/mcm", "property": "magnetic ground state among collinear orders", "method": {"name": "r²SCAN", "program": "dft", "known_error": "On metals with no moment on V to Ni or in an f shell in our tests, it told rightly whether a magnet has a net moment or is an antiferromagnet in 4 of 7, gave moments to 7 of 18 that have no magnetic order, and made weak magnets' moments several times too large. Its competing phases and elements may have used any of our builds. Put on one zero, their energies agreed within 0.13 meV per atom in nine of ten, but about one magnetic run in fifty ended in another state."}, "notes": ["The moments are spins alone, and a site's is that within a sphere whose radius is about 0.4 of its atom's shortest bond.", "A label such as Ti1 counts that element's sites, in the structure's order.", "The values with spin–orbit coupling rest on a further run, with no atom moved and the spins started along c. All the others leave it out."], "caution": "Some of these results are doubtful; see the notes after them.", "structure": {"cell": {"a": 7.942, "c": 5.635}, "sites": [["Hf", "2b", 0, 0, 0], ["Ti", "4d", "1/3", "2/3", 0], ["Ti", "6g", 0.3385, 0, 0.25], ["Al", "6g", 0.6666, 0, 0.25]], "relaxed_in": "r²SCAN", "starting_structure": "a calculated one from the Alexandria database"}, "values": {"magnetic_order": "antiferromagnetic", "kind_of_order_is_decided_in_this_method": true, "net_moment_μB_per_formula_unit": 0.0, "site_moments_μB": {"Ti1": [0.57, -0.57]}, "with_spin_orbit": {"sizes_of_spin_moments_μB": {"Ti": {"from": 0.0, "to": 0.6}}}, "without_it_on_the_same_k_points": {"sizes_of_spin_moments_μB": {"Ti": {"from": 0.0, "to": 0.6}}}, "list_of_orders": [{"order": "the ground state's order (spins opposed in all of the Ti1–Ti1 pairs at 2.81 Å and all at 4.58 Å)", "energy_meV_per_magnetic_atom": -5.5}, {"order": "spins opposed in all of the Ti1–Ti1 pairs at 2.81 Å and none at 4.58 Å", "energy_meV_per_magnetic_atom": -3.6}, {"order": "no moments", "energy_meV_per_magnetic_atom": 0}]}, "ground_state": {"method": "r²SCAN", "program": "dft", "energy_above_hull_meV_per_atom": 35}, "notes_on_the_results": {"notes": ["By their coarse meshes of k-points, the list's energies can be several meV off.", "Spins are opposed in all of the Ti1–Ti1 pairs at 2.82 Å. DFT often gives a metal weak moments that the real one lacks, so this one's may not be real.", "This is the lowest state found from 11 collinear starts. The list's distances and energies, per magnetic atom, are from rougher runs with fewer k-points, on the structure relaxed from parallel spins. With the two compared states relaxed and with the full k-points, this state lies 6.4 meV per magnetic atom below the state without moments. The atoms that count as magnetic here are 2/5 of the Ti."]}}